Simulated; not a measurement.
{"material": "amorphous Al₅₃Si₃₉B₈ oxynitride with 34% N", "nominal_atomic_percent": {"Al": 21.64, "B": 3.27, "N": 20.12, "O": 39.05, "Si": 15.93}, "how_its_cells_were_made": "The learned potential PET-MAD-S 1.6 cooled 6 melts of about 98 atoms (starting temperature 3700 to 4400 K) at 100 to 120 K/ps, with its pressure corrected to DFT's, to 45% of their starting temperature, and then to 300 K in a few ps. VASP, in r²SCAN+rVV10 without spin, then relaxed each glass's atoms and volume at 0 K. Springs kept the hot anions from pairing. So fast a quench leaves more disorder than a real glass has, and the composition may really crystallise or unmix.", "cell": "Number 1 of 6. One cell's values scatter about the glass's.", "atoms_in_the_cell": {"Al": 21, "B": 3, "N": 20, "O": 38, "Si": 16}, "structure": {"method": "A learned potential's quench, last relaxed in r²SCAN+rVV10 by our DFT code.", "cubic_cell_side_angstrom": 10.491, "positions_angstrom": {"Al": [[5.08, 8.76, 1.02], [7.34, 9.77, 1.51], [7.5, 5.44, 10.09], [5.03, 3.4, 8.8], [3.63, 5.87, 2.52], [8.82, 5.15, 7.24], [5.41, 6.79, 8.98], [10.21, 3.65, 3.94], [4.19, 6.17, 5.68], [1.3, 4.93, 1.31], [5.11, 8.41, 3.68], [2.14, 3.16, 9.54], [6.49, 1.42, 0.61], [3.4, 1.65, 0.91], [3.67, 2.59, 6.7], [0.66, 6.05, 8.99], [8.74, 3.86, 1.64], [2.58, 8.11, 2.7], [7.89, 7.2, 2.23], [8.01, 9.73, 7.67], [4.88, 3.43, 3.86]], "B": [[0.61, 1.27, 5.02], [2.79, 2.19, 3.89], [3.33, 3.64, 2.11]], "N": [[0.16, 10.45, 5.34], [3.67, 2.32, 2.74], [4.99, 2.39, 0.02], [5.46, 2.84, 7.15], [5.71, 4.9, 9.78], [6.32, 2.53, 4.49], [1.5, 1.54, 3.91], [9.54, 2.72, 0.36], [0.83, 4.43, 9.88], [0.25, 7.55, 5.46], [8.5, 0.83, 6.9], [3.88, 7.0, 3.89], [4.73, 4.45, 2.11], [2.33, 6.69, 1.36], [8.63, 4.66, 8.99], [5.0, 6.97, 7.17], [4.48, 7.6, 10.3], [6.43, 8.32, 2.34], [1.25, 9.17, 3.27], [8.12, 3.66, 6.36]], "O": [[0.11, 0.3, 10.07], [2.19, 9.07, 10.46], [9.99, 6.93, 9.94], [5.46, 8.98, 5.28], [1.54, 9.92, 8.13], [8.57, 8.44, 1.0], [7.3, 7.12, 9.6], [8.66, 2.92, 3.23], [9.0, 9.08, 8.86], [4.12, 9.63, 7.54], [8.12, 0.54, 0.36], [8.0, 5.59, 1.36], [2.17, 0.57, 1.49], [8.49, 8.97, 5.89], [2.49, 5.79, 6.02], [5.87, 10.21, 0.45], [10.12, 0.63, 2.1], [6.81, 0.97, 2.35], [7.06, 3.26, 1.08], [0.14, 5.64, 7.33], [5.36, 4.72, 5.2], [8.27, 0.5, 4.19], [2.69, 1.18, 6.64], [2.42, 4.53, 2.79], [3.27, 3.49, 8.27], [2.69, 3.44, 0.77], [3.36, 2.95, 4.94], [2.41, 9.15, 5.73], [0.19, 4.94, 4.92], [3.98, 9.13, 2.38], [10.28, 2.36, 5.44], [8.61, 7.2, 3.79], [10.37, 4.42, 2.29], [8.28, 6.52, 6.37], [2.19, 6.81, 9.04], [10.16, 2.72, 8.07], [6.47, 9.13, 7.81], [2.46, 1.36, 9.72]], "Si": [[5.26, 8.64, 6.87], [5.57, 3.91, 0.72], [8.98, 10.49, 5.52], [8.76, 7.94, 9.91], [9.84, 3.6, 9.46], [2.8, 7.53, 10.33], [9.0, 7.46, 5.31], [1.61, 10.38, 9.68], [0.93, 5.99, 5.88], [1.01, 9.0, 4.94], [6.43, 3.46, 5.93], [9.15, 2.38, 6.81], [2.7, 10.11, 7.02], [7.47, 1.77, 3.6], [9.65, 1.08, 0.59], [1.15, 0.28, 2.66]]}}, "density": {"method": "The volume that VASP's r²SCAN+rVV10 gave after the learned potential's quench.", "known_error": "It was 4% from the measured density (root mean square) in 45 oxide glasses and dense films.", "g_per_cm3": 2.79}, "thermal_conductivity": {"method": "Calculated by the harmonic theory of Allen and Feldman, in r²SCAN+rVV10 without spin, by our plane-wave PAW DFT code. That relaxed the cell's atoms again at its volume, to 0.003 eV/Å, and found its force constants by perturbation theory, at 500 eV and Γ. They were interpolated to 4×4×4 wavevectors, with the long-ranged forces of the Born charges. A mode's diffusivity sums its couplings to the others by the heat flux, and we gave that sum's delta function a Gaussian's standard deviation of 1.7 meV, which is four spacings of the lower half of the modes. The modes have Bose–Einstein statistics, and the structure is frozen at every temperature. Anharmonicity, the long free paths of sound waves, any electrons' heat and a film's interfaces are left out.", "known_error": "It usually reads low, and it failed its check on films. For about 55 bulk oxide glasses at room temperature, it gave a median 0.8 of the measured value, and 0.65 to 1.1 for eight in ten. About a quarter of those were measured as diffusivities, which we multiplied by our own heat capacities. For 19 oxide and nitride films the median was 0.8 too, but that range was 0.5 to 1.6, and it predicted the changes between one laboratory's films no better than assuming none. In–Zn and In–Ga–Zn oxides read 0.45 to 0.75, and no oxide of Hf or Zr could be checked. Other temperatures are nearly unchecked, and the cold values can be much lower still, as Si₃N₄'s was at 100 K.", "at_300_k_w_per_m_k": 1.16, "along_x_y_and_z_at_300_k_w_per_m_k": [1.09, 1.2, 1.18], "by_temperature_w_per_m_k": {"100 K": 0.472, "150 K": 0.725, "200 K": 0.914, "250 K": 1.05, "300 K": 1.16, "400 K": 1.29, "500 K": 1.38, "600 K": 1.43}}, "dielectric_response": {"method": "Perturbation theory in r²SCAN+rVV10 by our DFT code, on a shifted 2×2×2 mesh, with the ions' part from the harmonic modes at Γ. One soft mode can dominate that part in a cell.", "known_error": "These weren't themselves checked against measurements. In 356 oxide cells both constants were a median 2% above those of a method in VASP, whose static constant erred by about 25% against measured oxides. That one was 1.6 to 1.8 times too high for five of nine films with much La or Zr, and only 0.4 to 0.6 of the four highest measured constants, those of Nb₂O₅, SrTa₂O₆, LaLuO₃ and a bismuth borate.", "electronic_dielectric_constant": 3.0, "static_dielectric_constant": 6.68, "mean_born_charges_e": {"Al": 2.68, "B": 2.03, "N": -2.15, "O": -1.85, "Si": 3.19}}, "run_times": ["r²SCAN+rVV10 relaxation, perturbation theory with a field and Allen–Feldman sums in our DFT code (98 atoms): 327 s on 16 vCPUs (AMD EPYC)."]}